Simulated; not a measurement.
{"material": "amorphous Sn₆₈Ga₂₁Hf₁₁ oxide", "family": "amorphous oxide semiconductors", "design": {"base": "Sn", "second": "Ga", "second_percent": 21, "third": "Hf", "third_percent": 11, "fourth": null, "fourth_percent": 0}, "nominal_atomic_percent": {"Ga": 7.25, "Hf": 3.8, "O": 65.46, "Sn": 23.49}, "method": "One cell of this glass, which learned potentials quenched from the melt and DFT then relaxed. One cell's values scatter about the glass's. Springs kept the hot anions from pairing. So fast a quench leaves more disorder than a real glass has, and the composition may really crystallise or unmix. VASP then calculated the cells in r²SCAN+rVV10 at one k-point, without spin. A cell counts as relaxed if no force is over 0.15 eV/Å. A learned potential proposes how the ions follow a strain or a field, and directions in which it slides are pinned. That can leave one cell's modulus a fifth too high. The moduli are Voigt's averages, an upper bound. Neighbours are counted within 1.32 times the cation's usual distance to its three nearest anions, and their means are over the cations. The mean bond length averages each kind of bond's median. The formation energy is from the elements' crystals and molecules, whose runs had their own cutoff and k-meshes, with no correction. The electrons' responses are plain r²SCAN's. ε∞ is from our DFT code, by perturbation theory on a 3×3×3 mesh, with the cells as VASP had relaxed them. The ions' part of κ is VASP's, with Born charges from a finite field at one k-point. The spectrum is VASP's, of independent electrons on a 3×3×3 mesh, with the empty bands raised by HSE06's shift. Tauc's line is fitted where α is 30,000 to 200,000 per cm, and no gap is given where it ends well below the cells' lowest transitions. The index is at 633 nm, from our DFT code's ε∞, with that spectrum's dispersion.", "check_against_measurements": {"summary": "Against measurements on dense films and bulk glasses of oxides and oxynitrides, this method's mean error, and its root-mean-square error in a change, were: density 1% low and 5% (45 cases); Young's modulus 18% low and 21% (29 cases); index 1% high and 3% (34 cases); dielectric constant κ 3% low and 37% (76 cases); Tauc gap 13% low and 23% (31 cases, and 1 with no value). Over amorphous materials of all sorts, they were 1% high and 2% for 50 bond lengths, and 1% high and 13% for 53 coordination numbers. No formation energy or thermal conductivity was compared. Those cases had ε∞ from VASP's finite field at one k-point, so the index and κ with our DFT code's ε∞ haven't been compared with measurements.", "properties": {"density": {"bar": "met", "least_change_taken_as_resolved": "12%"}, "Young's modulus": {"bar": "missed, with an error in a change of 21% (23% among films), against a bar of 11% and 64% for predicting no change", "least_change_taken_as_resolved": "26%"}, "refractive index": {"bar": "missed, with an error in a change of 4.1% among films, against a bar of 3.5% and 19% for predicting no change", "least_change_taken_as_resolved": "7%"}, "dielectric constant κ": {"bar": "missed, with an error in a change of 37% (45% among films), against a bar of 15% and 90% for predicting no change", "least_change_taken_as_resolved": "57%"}, "mean bond length": {"bar": "missed, with an error in a change of 2.7% among films, against a bar of 2% and 22% for predicting no change", "least_change_taken_as_resolved": "4%"}, "mean coordination number": {"bar": "missed, with an error in a change of 13% (15% among films), against a bar of 10% and 69% for predicting no change", "least_change_taken_as_resolved": "17%"}}}, "atoms_in_the_cell": {"Ga": 6, "Hf": 4, "O": 65, "Sn": 24}, "density_g_per_cm3": 6.799, "youngs_modulus_gpa": 130.243, "mean_coordination": 5.824, "mean_bond_length_angstrom": 2.052, "formation_energy_ev_per_atom": -2.025, "static_dielectric_constant": 14.448, "refractive_index": 2.092, "bulk_modulus_gpa": 123.909, "shear_modulus_gpa": 49.155, "electronic_dielectric_constant": 4.207, "hse06_gap_between_levels_at_gamma_ev": 2.789, "failures": [], "structure_from_the_learned_potential": {"cubic_cell_side_angstrom": 10.71, "positions_angstrom": {"Ga": [[8.577, 6.575, 4.416], [9.208, 7.132, 8.826], [6.361, 9.098, 5.217], [3.874, 9.642, 9.859], [8.521, 3.046, 3.713], [10.354, 9.846, 7.939]], "Hf": [[3.368, 9.387, 6.311], [3.637, 2.23, 1.008], [0.838, 1.924, 2.644], [4.14, 10.585, 3.241]], "O": [[6.973, 5.839, 6.108], [4.614, 3.835, 2.147], [2.025, 4.225, 6.521], [5.186, 0.969, 1.899], [10.355, 3.414, 3.483], [4.44, 3.729, 5.792], [2.154, 5.15, 4.136], [10.282, 6.244, 10.099], [6.636, 2.537, 4.345], [0.557, 10.589, 9.42], [8.0, 2.314, 2.117], [7.697, 4.516, 0.531], [5.846, 9.04, 1.974], [1.971, 3.411, 1.761], [1.083, 8.066, 3.556], [5.767, 9.568, 9.845], [9.605, 0.596, 7.129], [3.903, 2.086, 8.013], [8.399, 5.452, 8.358], [9.422, 8.392, 4.862], [8.63, 9.854, 1.998], [10.264, 5.999, 5.359], [7.95, 0.732, 0.19], [3.762, 5.095, 0.199], [3.051, 8.068, 10.387], [1.449, 6.036, 1.206], [3.08, 9.521, 2.054], [9.273, 6.965, 2.66], [3.308, 0.532, 10.515], [10.265, 3.243, 9.352], [1.833, 5.521, 8.867], [2.454, 7.454, 6.067], [7.13, 3.108, 6.803], [3.607, 0.468, 5.301], [5.714, 4.506, 8.972], [10.145, 4.171, 1.031], [7.663, 9.935, 6.228], [3.116, 10.001, 8.195], [1.481, 1.494, 7.148], [1.08, 9.751, 6.167], [7.907, 4.829, 3.924], [5.487, 6.864, 9.699], [5.341, 2.625, 10.589], [10.467, 1.396, 0.988], [3.558, 6.951, 2.384], [10.417, 7.996, 7.623], [0.235, 0.161, 3.628], [8.932, 1.429, 4.67], [1.444, 2.272, 4.758], [0.209, 8.986, 1.136], [2.785, 1.296, 2.645], [6.361, 10.694, 4.081], [7.805, 2.635, 9.213], [8.854, 9.61, 9.162], [2.161, 2.794, 10.157], [6.331, 0.823, 7.654], [5.312, 9.023, 6.858], [9.959, 3.256, 6.249], [4.349, 6.263, 7.476], [6.996, 7.683, 4.222], [8.223, 7.498, 10.668], [6.151, 6.37, 1.59], [7.522, 7.767, 8.055], [4.855, 5.778, 4.402], [4.484, 8.818, 4.447]], "Sn": [[9.727, 10.363, 0.162], [0.898, 4.53, 10.308], [6.385, 8.02, 0.358], [2.127, 1.168, 8.984], [0.069, 0.91, 5.595], [0.548, 4.246, 5.103], [7.295, 1.196, 5.784], [1.973, 7.989, 1.595], [2.944, 5.066, 2.263], [8.933, 3.604, 7.866], [7.101, 0.479, 2.11], [3.356, 5.591, 5.813], [8.85, 2.704, 0.266], [3.039, 2.332, 6.175], [5.314, 7.353, 3.188], [10.084, 8.999, 3.057], [6.241, 4.336, 5.071], [6.95, 9.673, 8.139], [5.706, 4.596, 0.487], [5.827, 2.533, 8.608], [6.425, 6.095, 7.964], [0.491, 7.81, 5.657], [9.101, 5.949, 0.992], [3.51, 6.336, 9.369]]}}, "structure_relaxed_by_dft": {"cubic_cell_side_angstrom": 10.704, "positions_angstrom": {"Ga": [[8.563, 6.572, 4.426], [9.211, 7.111, 8.815], [6.352, 9.085, 5.229], [3.874, 9.635, 9.875], [8.497, 3.034, 3.693], [10.376, 9.844, 7.921]], "Hf": [[3.363, 9.39, 6.318], [3.644, 2.232, 1.017], [0.83, 1.92, 2.639], [4.126, 10.579, 3.239]], "O": [[6.967, 5.838, 6.087], [4.625, 3.842, 2.162], [2.017, 4.235, 6.514], [5.172, 0.98, 1.911], [10.339, 3.403, 3.482], [4.431, 3.736, 5.78], [2.148, 5.179, 4.133], [10.285, 6.22, 10.09], [6.598, 2.538, 4.329], [0.568, 10.585, 9.421], [7.966, 2.296, 2.098], [7.704, 4.519, 0.521], [5.87, 9.061, 1.966], [1.977, 3.408, 1.782], [1.1, 8.08, 3.57], [5.77, 9.556, 9.84], [9.589, 0.629, 7.157], [3.893, 2.112, 8.008], [8.409, 5.426, 8.316], [9.413, 8.391, 4.872], [8.629, 9.842, 2.01], [10.251, 5.994, 5.361], [7.933, 0.697, 0.175], [3.774, 5.092, 0.201], [3.031, 8.054, 10.358], [1.442, 6.032, 1.217], [3.11, 9.509, 1.997], [9.283, 6.964, 2.669], [3.328, 0.553, 10.509], [10.262, 3.229, 9.337], [1.843, 5.503, 8.862], [2.45, 7.459, 6.079], [7.124, 3.102, 6.787], [3.603, 0.473, 5.305], [5.726, 4.501, 8.968], [10.143, 4.144, 1.037], [7.669, 9.933, 6.233], [3.125, 10.009, 8.196], [1.475, 1.513, 7.149], [1.06, 9.762, 6.194], [7.895, 4.827, 3.901], [5.497, 6.856, 9.699], [5.35, 2.626, 10.593], [10.448, 1.381, 0.987], [3.567, 6.954, 2.361], [10.423, 7.975, 7.626], [0.217, 0.174, 3.647], [8.899, 1.427, 4.678], [1.453, 2.288, 4.744], [0.21, 8.98, 1.139], [2.764, 1.269, 2.631], [6.34, 10.689, 4.089], [7.8, 2.603, 9.206], [8.855, 9.597, 9.145], [2.158, 2.793, 10.167], [6.289, 0.816, 7.646], [5.305, 9.002, 6.866], [9.985, 3.235, 6.242], [4.353, 6.253, 7.468], [6.994, 7.689, 4.208], [8.246, 7.498, 10.675], [6.155, 6.376, 1.595], [7.52, 7.756, 8.056], [4.843, 5.788, 4.389], [4.462, 8.813, 4.44]], "Sn": [[9.72, 10.339, 0.155], [0.894, 4.514, 10.296], [6.404, 8.015, 0.356], [2.129, 1.173, 8.982], [0.045, 0.959, 5.61], [0.549, 4.258, 5.083], [7.249, 1.189, 5.766], [1.969, 7.984, 1.591], [2.949, 5.07, 2.267], [8.931, 3.561, 7.852], [7.08, 0.445, 2.089], [3.35, 5.601, 5.81], [8.838, 2.689, 0.263], [3.03, 2.342, 6.17], [5.308, 7.367, 3.181], [10.085, 9.004, 3.069], [6.224, 4.344, 5.04], [6.956, 9.67, 8.139], [5.713, 4.593, 0.501], [5.819, 2.53, 8.608], [6.432, 6.085, 7.951], [0.484, 7.809, 5.669], [9.122, 5.937, 1.004], [3.515, 6.33, 9.359]]}}, "run_times": ["r²SCAN response to a field in our DFT code, 4 runs (99 to 104 atoms): 32 to 40 s each on one H100."]}